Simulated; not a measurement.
{"formula": "BeCdSi2As4", "space_group": "I-4", "property": "band gap", "method": {"name": "HSE06, without phonons or spin–orbit coupling, but for the values that name the coupling", "program": "dft", "known_error": "In our tests on 150 semiconductors to which it gave 1 to 4 eV, HSE06 missed the measured gap by 0.3 eV on average, and was up to about 1 eV too narrow in ionic ones."}, "notes": ["In our tests on 16 gaps under 4 eV, HSE06 with the coupling was 0.2 eV narrower than measured on average, and it can be 1 eV narrower in an ionic crystal.", "Coordinates of k are in the reciprocal axes of the conventional cell."], "structure": {"cell": {"a": 5.595, "c": 10.92}, "sites": [["Be", "2a", 0, 0, 0], ["Cd", "2c", 0, 0.5, 0.25], ["Si", "2b", 0, 0, 0.5], ["Si", "2d", 0, 0.5, 0.75], ["As", "8g", 0.2264, 0.262, 0.8852]], "relaxed_in": "r²SCAN", "starting_structure": "a calculated one from the Open Quantum Materials Database"}, "values": {"band_gap_eV": 1.81, "gap_type": "indirect", "valence_top_at": "Γ", "conduction_bottom_at": "zone-boundary point k = (0.5, 0.5, 0)", "least_direct_gap_eV": 1.85, "least_direct_gap_at": "Γ", "band_gap_with_spin_orbit_eV": 1.71}, "ground_state": {"method": "r²SCAN", "program": "dft", "energy_above_hull_meV_per_atom": 44, "band_gap_eV": 1.44, "magnetic_order": "none"}, "notes_on_the_results": {"notes": ["The gap with spin–orbit coupling is HSE06's, less the 0.10 eV that the coupling takes from the gap in r²SCAN on this structure."]}, "run_times": {"this_property": ["HSE06 single point with band energies (8 atoms, 5×5×5 k-mesh, bands at 3 k-points): 62 s on 16 vCPUs (AMD EPYC).", "r²SCAN+SOC single point with band energies (8 atoms, 4×4×4 k-mesh, with a search for the band edges over many further k-points): 63 s on 16 vCPUs (AMD EPYC).", "Together these used 33 vCPU-minutes.", "Of these, the runs added for a study of the band edges with spin–orbit coupling (methods run: r²SCAN+SOC) used 17 vCPU-minutes.", "A calculation may also rest on runs that weren't added for it."]}}